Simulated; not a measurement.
{"formula": "LiGdSe2", "space_group": "I4_1/amd", "property": "effective masses", "method": {"name": "r²SCAN without spin–orbit coupling or phonons, as the bare bands' conductivity masses, averaged over each edge's carriers at 300 K", "program": "The DFT code and BoltzTraP2 26.3.1", "known_error": "We have no test on magnets, whose masses depend strongly on the functional."}, "notes": ["A carrier's mass is the harmonic mean over directions.", "The distance to the next band is the least at one k-point, among the states within 0.1 eV of the edge.", "Spin–orbit coupling on its heavy atoms can change the masses markedly.", "The moments are held in their order, which a real crystal may have lost at 300 K. Another order, even of nearly the same energy, can halve or double a heavy mass.", "The remaining notes are on the crystal's structure and ground state.", "The gap in r²SCAN is typically 20 to 30% too narrow, by our tests.", "r²SCAN can choose the wrong magnetic order, or give one to a crystal that really has none."], "values": {"electron_mass_mₑ": 0.75, "electron_masses_by_direction_mₑ": {"in the ab plane": 0.83, "along c": 0.63}, "electron_density_of_states_mass_mₑ": 1.9, "effective_density_of_conduction_states_at_300_K_per_cm3": 6.4e+19, "distance_to_the_next_conduction_band_of_its_spin_eV": 0.0, "hole_mass_mₑ": 0.9, "hole_masses_by_direction_mₑ": {"in the ab plane": 0.86, "along c": 0.99}, "hole_density_of_states_mass_mₑ": 1.2, "effective_density_of_valence_states_at_300_K_per_cm3": 3.4e+19, "distance_to_the_next_valence_band_of_its_spin_eV": 0.0}, "structure": {"origin_choice": 2, "cell": {"a": 5.728, "c": 11.692}, "sites": [["Li", "4a", 0, 0.75, 0.125], ["Gd", "4b", 0, 0.25, 0.375], ["Se", "8e", 0, 0.25, 0.1289]], "relaxed_in": "r²SCAN", "starting_structure": "a calculated one from the Alexandria database"}, "ground_state": {"method": "r²SCAN", "program": "dft", "energy_above_hull_meV_per_atom": 11, "magnetic_order": "antiferromagnetic"}, "notes_on_the_results": {"notes": ["The magnetic cell is twice as large as the crystal's primitive cell. That folds the bands, so the next band can be the same one, brought from another wavevector.", "The remaining notes are on the crystal's structure and ground state.", "The crystal lies 11 meV per atom above another structure of this formula, one from the Materials Project in space group R-3m."]}, "run_times": {"this_property": ["r²SCAN single point with band energies, 6 runs (16 atoms, 128 k-points, spin-polarised): from 29 s (bands at 257 k-points) to 87 s (bands at 320 k-points) on 16 vCPUs, summing to 5.6 min.", "BoltzTraP2, band interpolation and Boltzmann transport (16 atoms, 18 bands, 819 irreducible k-points): 29 s on 4 vCPUs (Intel Xeon).", "Together these used 92 vCPU-minutes."]}}